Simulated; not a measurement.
{"formula": "YOF", "space_group": "R-3m", "property": "a dopant's or impurity's charge states, levels and formation energy", "of": {"defect": "Ru on Y's site"}, "series": ["Guests on Y's site in YOF (R-3m)", "Ru on Y's site in different crystals"], "results": {"r²SCAN": {"method": {"name": "r²SCAN supercell at one k-point, searched from several starting structures in PBEsol, corrected for its size, and set against HSE06's band edges, with the energies of the states that are stable or nearly so from a larger supercell of 132 atoms", "program": "VASP 6.6.1 for the supercells and the alignment of the band edges, and our DFT code for the host's permittivities, gap in HSE06 and competing phases, with our own scripts for the search, the relaxations and the size correction", "known_error": "As it's run here, against 33 measured levels of 4d and 5d metals on a site (21 in Si or Ge), this method was 0.18 eV off on average, or 14% of the gap (35% at worst), and mostly too high, where guessing mid-gap is 26% off. Any that it didn't find in the gap (5) count as at its edge. That passed our mark. The tests of the method as it's run here weren't blind: the calculation, and our rules for which values count, were refined after results on those cases had been seen, though nothing was fitted to them. Formation energies were checked only for 8 interstitial 3d metals in Si, and were 0.43 eV (16%) from measured ones on average, and mostly too low.", "formation_energies": "They are VASP's, all lowered by 0.15 eV, which is our DFT code's difference from it on single points at a charge of 0, each with its own elements. That is because VASP's PAW files here are lighter. At a charge of +3 the shifted energy still lies about 0.18 eV above our DFT code's."}, "values": {"host_band_gap_in_HSE06_eV": 6.64, "stable_charges": [3, 2, 1, 0, -1, -2, -3], "further_charges_may_be_stable": true, "transition_levels": [{"charges": "+3/+2", "above_valence_band_eV": 1.14, "below_conduction_band_eV": 5.5}, {"charges": "+2/+1", "above_valence_band_eV": 2.03, "below_conduction_band_eV": 4.61}, {"charges": "+1/0", "above_valence_band_eV": 2.95, "below_conduction_band_eV": 3.69}, {"charges": "0/-1", "above_valence_band_eV": 3.6, "below_conduction_band_eV": 3.04}, {"charges": "-1/-2", "above_valence_band_eV": 4.51, "below_conduction_band_eV": 2.12}, {"charges": "-2/-3", "above_valence_band_eV": 5.31, "below_conduction_band_eV": 1.33}], "formation_energy_with_fermi_level_at_valence_band_top_eV": {"+3": -3.39, "+2": -2.25, "+1": -0.23, "0": 2.72, "-1": 6.33, "-2": 10.84, "-3": 16.15}, "formation_energy_with_fermi_level_in_mid_gap_eV": 2.72, "growth_for_these_energies": {"favours_the_defect": "most", "chemical_potentials_from_elements_at_0_K_eV": {"Ru": 0.0, "Y": -7.19}, "in_equilibrium_with": ["elemental Ru", "solid Y₂Ru₂O₇ from the Materials Project", "solid Y₃O₂F₅ (structure by analogy)"]}, "unpaired_electrons": {"+3": 2, "+2": 1, "+1": 0, "0": 3, "-1": 2, "-2": 1, "-3": 0}}, "bader_charges": {"method": "Bader's partition of r²SCAN's density in our DFT code, on VASP's structures and spins, in units of e. They are usually much smaller than formal charges.", "by_the_cell's_charge": {"+3": {"guest": 2.29, "atom_that_it_replaces": 2.29, "nearest_neighbours": [{"element": "O", "count": 4, "mean_charge": -1.0, "in_the_perfect_crystal": -1.44}, {"element": "F", "count": 1, "mean_charge": -0.74, "in_the_perfect_crystal": -0.85}]}, "+2": {"guest": 2.05, "atom_that_it_replaces": 2.29, "nearest_neighbours": [{"element": "O", "count": 4, "mean_charge": -1.11, "in_the_perfect_crystal": -1.44}, {"element": "F", "count": 1, "mean_charge": -0.78, "in_the_perfect_crystal": -0.85}]}, "+1": {"guest": 1.77, "atom_that_it_replaces": 2.29, "nearest_neighbours": [{"element": "O", "count": 4, "mean_charge": -1.2, "in_the_perfect_crystal": -1.44}]}, "0": {"guest": 1.5, "atom_that_it_replaces": 2.29, "nearest_neighbours": [{"element": "O", "count": 3, "mean_charge": -1.25, "in_the_perfect_crystal": -1.44}, {"element": "F", "count": 1, "mean_charge": -0.79, "in_the_perfect_crystal": -0.85}]}, "−1": {"guest": 1.05, "atom_that_it_replaces": 2.29, "nearest_neighbours": [{"element": "O", "count": 3, "mean_charge": -1.31, "in_the_perfect_crystal": -1.44}, {"element": "F", "count": 1, "mean_charge": -0.81, "in_the_perfect_crystal": -0.85}]}, "−2": {"guest": 0.62, "atom_that_it_replaces": 2.29, "nearest_neighbours": [{"element": "O", "count": 3, "mean_charge": -1.34, "in_the_perfect_crystal": -1.44}, {"element": "F", "count": 1, "mean_charge": -0.81, "in_the_perfect_crystal": -0.85}]}, "−3": {"guest": 0.2, "atom_that_it_replaces": 2.29, "nearest_neighbours": [{"element": "O", "count": 3, "mean_charge": -1.36, "in_the_perfect_crystal": -1.44}, {"element": "F", "count": 1, "mean_charge": -0.81, "in_the_perfect_crystal": -0.85}]}}}, "second_code": {"method": "Our DFT code repeated the stable states in r²SCAN as single points on VASP's structures and spins, with its own PAW files and its own energies of the elements. It then searched each for a lower electronic state, with the spin free and the atoms held. The structures, the band edges, any change in a larger supercell and any hydrogen-like estimate are taken from the first calculation, so those aren't checked.", "levels_above_valence_band": {"(+3/+2)": {"VASP_eV": 1.14, "dft_eV": 1.21, "difference_as_percent_of_the_gap": 1.1}, "(+2/+1)": {"VASP_eV": 2.03, "dft_eV": 2.14, "difference_as_percent_of_the_gap": 1.7}, "(+1/0)": {"VASP_eV": 2.95, "dft_eV": 2.95, "difference_as_percent_of_the_gap": -0.1}, "(0/−1)": {"VASP_eV": 3.6, "dft_eV": 3.6, "difference_as_percent_of_the_gap": 0.0}, "(−1/−2)": {"VASP_eV": 4.51, "dft_eV": 4.54, "difference_as_percent_of_the_gap": 0.3}, "(−2/−3)": {"VASP_eV": 5.31, "dft_eV": 5.31, "difference_as_percent_of_the_gap": 0.0}}, "formation_energy_from_the_elements_in_mid_gap": {"VASP_eV": 10.06, "dft_eV": 9.92, "difference_as_percent": -1.5}, "search_by_charge": {"+3": "It found no state more than 0.05 eV lower.", "+2": "It found no state more than 0.05 eV lower.", "+1": "It found no state more than 0.05 eV lower.", "0": "It found no state more than 0.05 eV lower.", "−1": "It found no state more than 0.05 eV lower.", "−2": "It found no state more than 0.05 eV lower.", "−3": "It found no state more than 0.05 eV lower."}}, "g0w0": {"method": "Our DFT code ran G₀W₀ from r²SCAN, without spin–orbit coupling, on the host's own cell, with a k-mesh of 8×8×4, and on the defect's closed shells, with the supercell's 66 sites and one k-point. A closed shell's quasiparticle gives the level with the atoms held, and our own code corrects that for the cell's size, taking its charge as a point. VASP's energy of the relaxation that follows is added where an electron leaves, and subtracted where one arrives. A level that takes several electrons at once is the mean of its steps. These levels weren't converged in the cell's size or checked against measurements, and a d or f level can depend strongly on the functional from which G₀W₀ starts.", "host's_gap_eV": 7.62, "levels": {"(+2/+1)": {"r²SCAN's_level_as_percent_of_HSE06's_gap": 31, "G₀W₀'s_level_above_its_valence_band_eV": 2.43, "as_percent_of_its_gap": 32, "steps": [{"from_charge": 1, "to_charge": 2, "G₀W₀'s_level_with_the_atoms_held_eV": 1.42, "r²SCAN's_relaxation_energy_eV": 1.14, "change_in_a_larger_supercell_eV": -0.13}]}, "(−2/−3)": {"r²SCAN's_level_as_percent_of_HSE06's_gap": 80, "G₀W₀'s_level_above_its_valence_band_eV": 5.87, "as_percent_of_its_gap": 77, "steps": [{"from_charge": -3, "to_charge": -2, "G₀W₀'s_level_with_the_atoms_held_eV": 4.78, "r²SCAN's_relaxation_energy_eV": 1.0, "change_in_a_larger_supercell_eV": 0.09}]}}}}, "HSE06": {"method": {"name": "HSE06 supercell at one k-point, with the atoms relaxed from where r²SCAN left them after a search in PBEsol, and corrected for its size, with r²SCAN's changes of energy in a larger supercell of 132 atoms", "program": "Our DFT code, after the semilocal runs in VASP 6.6.1, with our own scripts for the search, the relaxations and the size correction", "known_error": "As it's run here, against 33 measured levels of 4d and 5d metals on a site (21 in Si or Ge), this method was 0.12 eV off on average, or 10% of the gap (32% at worst), and mostly too high, where guessing mid-gap is 26% off. Any that it didn't find in the gap (6) count as at its edge. That passed our mark. The tests of the method as it's run here weren't blind: the calculation, and our rules for which values count, were refined after results on those cases had been seen, though nothing was fitted to them."}, "values": {"host_band_gap_eV": 6.64, "stable_charges": [3, 2, 1, 0, -1, -2, -3], "further_charges_may_be_stable": true, "transition_levels": [{"charges": "+3/+2", "above_valence_band_eV": 0.99, "below_conduction_band_eV": 5.65}, {"charges": "+2/+1", "above_valence_band_eV": 1.94, "below_conduction_band_eV": 4.7}, {"charges": "+1/0", "above_valence_band_eV": 2.91, "below_conduction_band_eV": 3.73}, {"charges": "0/-1", "above_valence_band_eV": 3.48, "below_conduction_band_eV": 3.15}, {"charges": "-1/-2", "above_valence_band_eV": 4.52, "below_conduction_band_eV": 2.12}, {"charges": "-2/-3", "above_valence_band_eV": 5.44, "below_conduction_band_eV": 1.2}], "capture_of_a_carrier": {"charge_before": -1, "captures": "hole", "zero_phonon_line_eV": 3.48, "relaxation_energy_eV": 1.24, "mean_phonon_energy_meV": 61, "huang_rhys_factor": 20.1, "classical_barrier_to_nonradiative_capture_eV": 1.02, "emission_peak_if_radiative_eV": 2.25, "emission_width_at_300_K_eV": 0.71}}}, "DD-RSH-CAM": {"method": {"name": "DD-RSH-CAM supercell at one k-point, with the atoms relaxed from where r²SCAN left them after a search in PBEsol, and corrected for its size, with r²SCAN's changes of energy in a larger supercell of 132 atoms", "program": "Our DFT code, after the semilocal runs in VASP 6.6.1, with our own scripts for the search, the relaxations and the size correction", "known_error": "As it's run here, against 31 measured levels of 4d and 5d metals on a site (21 in Si or Ge), this method was 0.17 eV off on average, or 13% of the gap (32% at worst), and mostly too high, where guessing mid-gap is 25% off. Any that it didn't find in the gap (6) count as at its edge. That passed our mark. It gave no value for 2 more. The tests of the method as it's run here weren't blind: the calculation, and our rules for which values count, were refined after results on those cases had been seen, though nothing was fitted to them."}, "values": {"host_band_gap_eV": 8.52, "stable_charges": [3, 2, 1, 0, -1, -2, -3], "further_charges_may_be_stable": true, "transition_levels": [{"charges": "+3/+2", "above_valence_band_eV": 1.97, "below_conduction_band_eV": 6.56}, {"charges": "+2/+1", "above_valence_band_eV": 2.95, "below_conduction_band_eV": 5.58}, {"charges": "+1/0", "above_valence_band_eV": 3.57, "below_conduction_band_eV": 4.96}, {"charges": "0/-1", "above_valence_band_eV": 4.73, "below_conduction_band_eV": 3.79}, {"charges": "-1/-2", "above_valence_band_eV": 5.92, "below_conduction_band_eV": 2.6}, {"charges": "-2/-3", "above_valence_band_eV": 6.88, "below_conduction_band_eV": 1.64}], "capture_of_a_carrier": {"charge_before": -1, "captures": "hole", "zero_phonon_line_eV": 4.73, "relaxation_energy_eV": 1.31, "mean_phonon_energy_meV": 66, "huang_rhys_factor": 19.7, "classical_barrier_to_nonradiative_capture_eV": 2.24, "emission_peak_if_radiative_eV": 3.42, "emission_width_at_300_K_eV": 0.75}}}}, "formation_energy_from_the_elements_in_mid_gap": {"about": "The guest comes from its element at 0 K, and any atom that it replaces returns to its own, so no compound limits their chemical potentials. The Fermi level is in the middle of HSE06's gap, and each method has its own lowest charge there. The elements have r²SCAN's structures and magnetic orders in each method, but for weak moments and moves worth under 0.05 eV, and any change that r²SCAN found in a larger supercell is added in each. Unless it's noted otherwise, the r²SCAN and rev-vdW-DF2 values are VASP's, shifted by our DFT code's difference from it on single points in r²SCAN. The HSE06 value comes from the same code and supercells as its levels, with no dispersion forces. The rev-vdW-DF2 value comes from single points in VASP on r²SCAN's structures and spins, at each charge within 0.5 eV of the lowest in r²SCAN. HSE06's and rev-vdW-DF2's formation energies haven't been checked against measurements. HSE06's value rests on elemental Ru and Y, and a hybrid is poorly suited to a metal with partly filled d bands.", "r²SCAN": {"program": "VASP, shifted towards our DFT code", "charge": 0, "energy_eV": 9.92}, "HSE06": {"program": "our DFT code", "charge": 0, "energy_eV": 9.42, "by_charge_with_fermi_level_at_valence_band_top_eV": {"+3": 3.57, "+2": 4.56, "+1": 6.5, "0": 9.42, "−1": 12.9, "−2": 17.42, "−3": 22.86}}, "rev-vdW-DF2": {"program": "VASP, shifted towards our DFT code", "charge": 0, "energy_eV": 10.25}, "agreement": {"on_the_sign": "they agree", "spread_eV": 0.83, "spread_as_percent_of_the_mean_size": 8}}, "explaining_quantities": {"about": "These are for the first supercell, and the charges that came out stable, except those whose energy is only an estimate. Each functional relaxes from the last one's structure, and stops once it's predicted to gain under 8 meV more (16 in r²SCAN, after its first step), so distances may be a few hundredths of an Å off its own minimum, or still the last one's. One k-point can split bonds that should be equal, by as much as 6% for a soft centre in a narrow gap, and so a splitting of that size doesn't show a real distortion. A guest's move off its site may be false too. Orbitals are Kohn–Sham ones at the supercell's one k-point, which misses the band edges, and count from that functional's own valence-band top with no correction for the cell's charge, so they aren't transition levels. The nearest atoms needn't all be bonded.", "host_band_edges_on_r²SCAN's_structure_with_the_mean_potentials_aligned": {"r²SCAN": {"valence_band_top_eV": 0.0, "conduction_band_bottom_eV": 5.5}, "HSE06": {"valence_band_top_eV": -0.74, "conduction_band_bottom_eV": 5.89}}, "host_static_permittivity_in_r²SCAN_principal_values": [11.8, 12.6, 12.6], "r²SCAN": {"moments_and_shares": "within VASP's atomic spheres", "nearest_atoms_of_the_replaced_atom_Å": {"O": [2.26, 2.26, 2.26, 2.27], "F": [2.42, 2.43, 2.43, 2.43]}, "by_charge": {"+3": {"nearest_atoms_Å": {"O": [1.77, 1.78, 1.78, 1.94], "F": [2.06, 2.91, 2.92, 2.96]}, "guest_off_its_site_Å": 0.27, "largest_move_of_a_host_atom_Å": 0.63, "the_cell's_moment_μB": 2, "moment_on_the_guest_μB": 1.27, "highest_filled_orbital": {"eV": -0.04, "percent_on_the_guest": 0}, "lowest_empty_orbital": {"eV": 1.18, "percent_on_the_guest": 65}}, "+2": {"nearest_atoms_Å": {"O": [1.79, 1.85, 1.85, 2.0], "F": [2.15, 2.88, 2.9, 3.0]}, "guest_off_its_site_Å": 0.27, "largest_move_of_a_host_atom_Å": 0.54, "the_cell's_moment_μB": 1, "moment_on_the_guest_μB": 0.72, "highest_filled_orbital": {"eV": 1.22, "percent_on_the_guest": 68}, "lowest_empty_orbital": {"eV": 1.91, "percent_on_the_guest": 70}}, "+1": {"nearest_atoms_Å": {"O": [1.9, 1.91, 1.91, 2.05], "F": [2.32, 2.85, 2.86, 2.87]}, "guest_off_its_site_Å": 0.24, "largest_move_of_a_host_atom_Å": 0.34, "the_cell's_moment_μB": 0, "highest_filled_orbital": {"eV": 1.77, "percent_on_the_guest": 73}, "lowest_empty_orbital": {"eV": 3.19, "percent_on_the_guest": 66}}, "0": {"nearest_atoms_Å": {"O": [1.9, 1.94, 1.94, 3.11], "F": [2.07, 3.08], "Y": [3.17, 3.19]}, "guest_off_its_site_Å": 0.86, "largest_move_of_a_host_atom_Å": 0.2, "the_cell's_moment_μB": 3, "moment_on_the_guest_μB": 2.4, "highest_filled_orbital": {"eV": 1.48, "percent_on_the_guest": 75}, "lowest_empty_orbital": {"eV": 2.86, "percent_on_the_guest": 76}}, "-1": {"nearest_atoms_Å": {"O": [1.95, 1.95, 2.0], "F": [2.12], "Y": [3.05, 3.08, 3.18, 3.18]}, "guest_off_its_site_Å": 1.01, "largest_move_of_a_host_atom_Å": 0.24, "the_cell's_moment_μB": 2, "moment_on_the_guest_μB": 1.69, "highest_filled_orbital": {"eV": 2.73, "percent_on_the_guest": 84}, "lowest_empty_orbital": {"eV": 3.64, "percent_on_the_guest": 78}}, "-2": {"nearest_atoms_Å": {"O": [2.03, 2.03, 2.06], "F": [2.15], "Y": [2.9, 2.91, 3.1, 3.11]}, "guest_off_its_site_Å": 1.1, "largest_move_of_a_host_atom_Å": 0.27, "the_cell's_moment_μB": 1, "moment_on_the_guest_μB": 0.92, "highest_filled_orbital": {"eV": 3.15, "percent_on_the_guest": 76}, "lowest_empty_orbital": {"eV": 4.28, "percent_on_the_guest": 80}}, "-3": {"nearest_atoms_Å": {"F": [2.15], "Y": [2.83, 2.84, 2.92, 2.93]}, "guest_off_its_site_Å": 1.24, "largest_move_of_a_host_atom_Å": 0.28, "the_cell's_moment_μB": 0, "highest_filled_orbital": {"eV": 3.54, "percent_on_the_guest": 79}, "lowest_empty_orbital": {"eV": 5.72, "percent_on_the_guest": 7}}}}, "HSE06": {"moments_and_shares": "Hirshfeld's and Voronoi's, in our DFT code", "nearest_atoms_of_the_replaced_atom_Å": {"O": [2.26, 2.26, 2.26, 2.26], "F": [2.43, 2.43, 2.43, 2.43]}, "by_charge": {"+3": {"nearest_atoms_Å": {"O": [1.74, 1.75, 1.75, 1.92], "F": [2.06, 2.92, 2.94, 2.97]}, "guest_off_its_site_Å": 0.27, "largest_move_of_a_host_atom_Å": 0.64, "the_cell's_moment_μB": 2, "moment_on_the_guest_μB": 1.26, "highest_filled_orbital": {"eV": -0.05, "percent_on_the_guest": 0}, "lowest_empty_orbital": {"eV": 2.57, "percent_on_the_guest": 56}}, "+2": {"nearest_atoms_Å": {"O": [1.76, 1.83, 1.83, 1.97], "F": [2.16, 2.89, 2.92, 3.0]}, "guest_off_its_site_Å": 0.28, "largest_move_of_a_host_atom_Å": 0.55, "the_cell's_moment_μB": 1, "moment_on_the_guest_μB": 0.72, "highest_filled_orbital": {"eV": 1.0, "percent_on_the_guest": 55}, "lowest_empty_orbital": {"eV": 3.36, "percent_on_the_guest": 62}}, "+1": {"nearest_atoms_Å": {"O": [1.88, 1.88, 1.88, 2.02], "F": [2.35, 2.87, 2.88, 2.89]}, "guest_off_its_site_Å": 0.26, "largest_move_of_a_host_atom_Å": 0.34, "the_cell's_moment_μB": 0, "highest_filled_orbital": {"eV": 1.58, "percent_on_the_guest": 62}, "lowest_empty_orbital": {"eV": 4.75, "percent_on_the_guest": 55}}, "0": {"nearest_atoms_Å": {"O": [1.89, 1.93, 1.93, 3.11], "F": [2.07, 3.08, 3.19], "Y": [3.17]}, "guest_off_its_site_Å": 0.85, "largest_move_of_a_host_atom_Å": 0.21, "the_cell's_moment_μB": 3, "moment_on_the_guest_μB": 2.37, "highest_filled_orbital": {"eV": 1.42, "percent_on_the_guest": 64}, "lowest_empty_orbital": {"eV": 4.27, "percent_on_the_guest": 68}}, "-1": {"nearest_atoms_Å": {"O": [1.95, 1.95, 1.99], "F": [2.11], "Y": [3.03, 3.06, 3.16, 3.16]}, "guest_off_its_site_Å": 1.02, "largest_move_of_a_host_atom_Å": 0.25, "the_cell's_moment_μB": 2, "moment_on_the_guest_μB": 1.63, "highest_filled_orbital": {"eV": 2.42, "percent_on_the_guest": 73}, "lowest_empty_orbital": {"eV": 5.05, "percent_on_the_guest": 66}}, "-2": {"nearest_atoms_Å": {"O": [2.03, 2.03, 2.06], "F": [2.15], "Y": [2.88, 2.89, 3.08, 3.09]}, "guest_off_its_site_Å": 1.11, "largest_move_of_a_host_atom_Å": 0.28, "the_cell's_moment_μB": 1, "moment_on_the_guest_μB": 0.88, "highest_filled_orbital": {"eV": 3.05, "percent_on_the_guest": 67}, "lowest_empty_orbital": {"eV": 5.75, "percent_on_the_guest": 69}}, "-3": {"nearest_atoms_Å": {"F": [2.15], "Y": [2.82, 2.83, 2.9, 2.92]}, "guest_off_its_site_Å": 1.25, "largest_move_of_a_host_atom_Å": 0.29, "the_cell's_moment_μB": 0, "highest_filled_orbital": {"eV": 3.62, "percent_on_the_guest": 73}, "lowest_empty_orbital": {"eV": 6.85, "percent_on_the_guest": 4}}}}, "DD-RSH-CAM": {"moments_and_shares": "Hirshfeld's and Voronoi's, in our DFT code", "nearest_atoms_of_the_replaced_atom_Å": {"O": [2.26, 2.26, 2.26, 2.26], "F": [2.43, 2.43, 2.43, 2.43]}, "by_charge": {"+3": {"nearest_atoms_Å": {"O": [1.72, 1.73, 1.73, 1.91], "F": [2.03, 2.95, 2.97, 3.0]}, "guest_off_its_site_Å": 0.29, "largest_move_of_a_host_atom_Å": 0.69, "the_cell's_moment_μB": 2, "moment_on_the_guest_μB": 1.37, "highest_filled_orbital": {"eV": -0.05, "percent_on_the_guest": 0}, "lowest_empty_orbital": {"eV": 4.75, "percent_on_the_guest": 58}}, "+2": {"nearest_atoms_Å": {"O": [1.74, 1.82, 1.82, 1.95], "F": [2.14, 2.93, 2.96, 3.03]}, "guest_off_its_site_Å": 0.29, "largest_move_of_a_host_atom_Å": 0.59, "the_cell's_moment_μB": 1, "moment_on_the_guest_μB": 0.79, "highest_filled_orbital": {"eV": 0.69, "percent_on_the_guest": 51}, "lowest_empty_orbital": {"eV": 5.59, "percent_on_the_guest": 64}}, "+1": {"nearest_atoms_Å": {"O": [1.87, 1.87, 1.87, 2.0], "F": [2.36, 2.91, 2.92, 2.93]}, "guest_off_its_site_Å": 0.29, "largest_move_of_a_host_atom_Å": 0.37, "the_cell's_moment_μB": 0, "highest_filled_orbital": {"eV": 1.22, "percent_on_the_guest": 58}, "lowest_empty_orbital": {"eV": 6.83, "percent_on_the_guest": 55}}, "0": {"nearest_atoms_Å": {"O": [1.88, 1.92, 1.92, 3.15], "F": [2.05, 3.11], "Y": [3.17, 3.19]}, "guest_off_its_site_Å": 0.85, "largest_move_of_a_host_atom_Å": 0.24, "the_cell's_moment_μB": 3, "moment_on_the_guest_μB": 2.47, "highest_filled_orbital": {"eV": 1.33, "percent_on_the_guest": 62}, "lowest_empty_orbital": {"eV": 6.61, "percent_on_the_guest": 68}}, "-1": {"nearest_atoms_Å": {"O": [1.97, 1.98, 1.98], "Y": [3.02, 3.11, 3.18, 3.18]}, "guest_off_its_site_Å": 1.0, "largest_move_of_a_host_atom_Å": 0.29, "the_cell's_moment_μB": 2, "moment_on_the_guest_μB": 1.73, "highest_filled_orbital": {"eV": 2.53, "percent_on_the_guest": 72}, "lowest_empty_orbital": {"eV": 7.56, "percent_on_the_guest": 65}}, "-2": {"nearest_atoms_Å": {"O": [2.04, 2.04], "F": [2.15], "Y": [2.92, 2.93, 3.09, 3.09]}, "guest_off_its_site_Å": 1.1, "largest_move_of_a_host_atom_Å": 0.33, "the_cell's_moment_μB": 1, "moment_on_the_guest_μB": 0.92, "highest_filled_orbital": {"eV": 3.46, "percent_on_the_guest": 74}, "lowest_empty_orbital": {"eV": 8.37, "percent_on_the_guest": 56}}, "-3": {"nearest_atoms_Å": {"O": [2.11, 2.11], "F": [2.15], "Y": [2.82, 2.83, 2.91, 2.92]}, "guest_off_its_site_Å": 1.24, "largest_move_of_a_host_atom_Å": 0.33, "the_cell's_moment_μB": 0, "highest_filled_orbital": {"eV": 4.24, "percent_on_the_guest": 68}, "lowest_empty_orbital": {"eV": 8.76, "percent_on_the_guest": 4}}}}}, "structure": {"host": {"relaxed_in": "r²SCAN", "relaxed_by": "our DFT code", "cell": {"a": 3.796, "c": 18.899}, "sites": [["Y", "6c", 0, 0, 0.2415], ["O", "6c", 0, 0, 0.1213], ["F", "6c", 0, 0, 0.3695]], "starting_structure": "a measured one from the Crystallography Open Database"}, "defect_in_r²SCAN": {"supercell_vectors_Å": [[7.592, -6.575, 0.0], [-7.592, -2.192, 6.3], [-1.898, -7.671, -6.3]], "the_16_nearest_atoms_from_the_guest_by_charge_Å": {"+3": [["O", 0.01, -1.77, -0.11], ["O", -1.54, 0.89, -0.04], ["O", 1.55, 0.86, -0.1], ["O", -0.03, 0.04, -1.94], ["F", 0.03, 0.0, 2.06], ["F", 0.04, 2.54, 1.42], ["F", -2.18, -1.31, 1.44], ["F", 2.22, -1.31, 1.45], ["Y", 0.0, -2.23, -2.66], ["Y", 1.92, 1.11, -2.69], ["Y", -1.96, 1.12, -2.73], ["Y", -1.81, 3.38, 0.32], ["Y", -3.85, -0.1, 0.33], ["Y", 1.87, 3.39, 0.31], ["Y", 3.88, -0.07, 0.34], ["Y", -2.04, -3.35, 0.35]], "+2": [["O", -1.55, 0.89, -0.06], ["O", 0.08, -1.84, -0.2], ["O", 1.64, 0.84, -0.19], ["O", -0.01, 0.02, -2.0], ["F", 0.05, -0.02, 2.15], ["F", 0.06, 2.51, 1.4], ["F", -2.15, -1.32, 1.42], ["F", 2.26, -1.32, 1.46], ["Y", 0.04, -2.22, -2.62], ["Y", 1.93, 1.08, -2.63], ["Y", -1.91, 1.08, -2.7], ["Y", -1.8, 3.35, 0.31], ["Y", -3.82, -0.11, 0.33], ["Y", 1.9, 3.33, 0.31], ["Y", 3.87, -0.07, 0.31], ["Y", -1.97, -3.34, 0.31]], "+1": [["O", -1.64, 0.94, -0.22], ["O", 1.65, 0.93, -0.23], ["O", 0.0, -1.89, -0.24], ["O", -0.01, 0.02, -2.05], ["F", -0.01, 0.02, 2.32], ["F", 0.01, 2.5, 1.38], ["F", 2.16, -1.26, 1.4], ["F", -2.16, -1.27, 1.39], ["Y", 0.0, -2.19, -2.62], ["Y", 1.9, 1.1, -2.63], ["Y", -1.91, 1.09, -2.64], ["Y", -1.84, 3.31, 0.26], ["Y", -3.8, -0.05, 0.28], ["Y", 1.86, 3.32, 0.28], ["Y", 3.82, -0.04, 0.27], ["Y", 1.97, -3.28, 0.29]], "0": [["O", -0.57, 0.34, -1.78], ["O", -0.63, -1.83, -0.1], ["O", 1.27, 1.46, -0.1], ["F", 1.22, -0.72, 1.5], ["F", -0.62, 0.38, 2.99], ["O", -2.69, 1.55, -0.19], ["Y", -0.62, -1.92, -2.45], ["Y", 1.36, 1.5, -2.47], ["F", -2.67, -0.83, 1.56], ["F", -0.6, 2.74, 1.58], ["Y", 1.35, -3.0, 0.46], ["Y", 3.27, 0.36, 0.44], ["O", 1.29, -2.95, -1.8], ["O", 3.2, -1.82, -0.08], ["O", 3.19, 0.39, -1.84], ["F", 1.26, -0.74, -3.42]], "-1": [["O", -0.74, -1.8, -0.05], ["O", 1.19, 1.54, -0.05], ["O", -0.74, 0.45, -1.8], ["F", 1.14, -0.68, 1.65], ["Y", -0.71, -1.79, -2.36], ["Y", 1.2, 1.54, -2.38], ["Y", 3.11, 0.41, 0.5], ["Y", 1.23, -2.89, 0.52], ["F", -0.74, 0.46, 3.12], ["O", -2.84, 1.64, -0.1], ["F", -2.8, -0.76, 1.63], ["F", -0.72, 2.82, 1.66], ["O", 1.19, -2.88, -1.75], ["O", 3.11, -1.77, -0.02], ["O", 3.1, 0.45, -1.79], ["F", 1.17, -0.69, -3.38]], "-2": [["O", 0.81, -1.86, 0.03], ["O", -1.2, 1.64, 0.05], ["O", 0.86, 0.49, -1.8], ["F", -1.12, -0.64, 1.73], ["Y", -1.09, 1.53, -2.21], ["Y", 0.77, -1.71, -2.22], ["Y", -1.14, -2.83, 0.57], ["Y", -3.02, 0.44, 0.59], ["F", 0.79, 0.47, 3.19], ["O", 2.93, 1.69, -0.02], ["F", 2.85, -0.71, 1.71], ["F", 0.79, 2.85, 1.73], ["O", -3.06, 0.47, -1.68], ["O", -3.07, -1.77, 0.06], ["O", -1.15, -2.88, -1.71], ["F", -1.14, -0.64, -3.31]], "-3": [["O", 0.98, 0.56, -1.75], ["O", -1.09, 1.78, 0.08], ["O", 1.0, -1.84, 0.06], ["F", -1.05, -0.59, 1.78], ["Y", -0.97, 1.57, -2.14], ["Y", 0.88, -1.63, -2.15], ["Y", -0.98, -2.69, 0.57], ["Y", -2.82, 0.5, 0.6], ["F", 0.91, 0.53, 3.21], ["O", -2.98, -1.71, 0.08], ["O", -2.96, 0.55, -1.68], ["O", -1.02, -2.84, -1.71], ["F", -1.01, -0.57, -3.3], ["F", 2.99, -0.65, 1.74], ["O", 3.06, 1.77, 0.02], ["F", 0.93, 2.92, 1.76]]}}}, "notes": {"on all the methods": ["Charges from +3 to −3 were calculated, in a supercell of 66 atoms whose images lie 10.0 Å apart. There, at one mean-value k-point, away from Γ, VASP relaxed 92 defect structures with PBEsol, and then, with r²SCAN, the best at each charge that the defect held. A relaxation stops, often at its first step in the second functional, once it is predicted to gain under 4 meV more in the first or 8 meV in the second (16 after its first step), and that gain is counted. One that runs out of steps may have up to 50 meV left. The size correction (after Kumagai and Oba) uses a static permittivity of 11.8 to 12.6 by axis. Of the structures in PBEsol, 44 began from random distortions, at charges of +3, +2, +1, 0, −1, −2 and −3. Where PBEsol left other forms near the best there, the lowest few were relaxed in r²SCAN too. Last, six in PBEsol began from the best structure of a nearby charge. That stage found no clearly lower state that is counted. Since the first supercell's size can decide between close structures, one more of them, at a charge of +1, was relaxed in r²SCAN in a larger one too. No clearly lower state came of that.", "No charge more positive than +3 was calculated, though it may reach one, so a level may be missing, and the formation energy too high.", "Only the nearest neighbours are listed, so longer bonds may be left out.", "Every value leaves out spin–orbit coupling, which in r²SCAN hardly changes the host's gap.", "The host was relaxed with its symmetry kept. On a coarser k-mesh that both codes took, VASP's gap with the supercell's PAW files differs from our DFT code's in HSE06 by −0.002 eV (+0.0%), and in DD-RSH-CAM by +0.013 eV (+0.2%).", "DD-RSH-CAM's share of exact exchange comes from the electronic permittivity in r²SCAN, and wasn't made self-consistent. Fitted to the screening in the random-phase approximation on r²SCAN's bands, its inverse range is 1.47 Å⁻¹.", "The search can still miss a lower structure. In 91 settled defects of a random sample, twelve further random starting structures at each charge that they held lowered the least energy at some Fermi level by over 0.1 eV in 11, in r²SCAN's first supercell. The median of those falls was 0.4 eV (17% of the gap), and the largest 1.9 eV. Counting unstable charges too, 27 of 424 states fell by over 0.1 eV. This record's values include no such further random structures.", "To scale any error here, 0.1 eV is 1.5% of this crystal's gap in HSE06. The tests and other runs of ours that the methods' notes cite mostly used earlier builds of the programs."], "on r²SCAN": ["Aligned by the mean electrostatic potential, HSE06's valence-band top lies 0.74 eV below r²SCAN's, and its conduction-band bottom 0.39 eV above r²SCAN's, whose gap is 5.50 eV with the supercell's settings. Unless it is said below, a deep level stays put while those edges move, so its depth changes by that edge's shift.", "With r²SCAN, VASP also relaxed the states that are stable or nearly so in a larger supercell, of 132 atoms whose images lie 12.8 Å apart, and corrected them likewise. That changed their energies by +0.33 eV at +3, +0.20 eV at +2, +0.06 eV at +1, +0.02 eV at 0, +0.01 eV at −1, +0.04 eV at −2 and +0.12 eV at −3. The results include those changes, while the structures and the relaxation that follows a capture are the first cell's. Any other charge takes the change of the nearest one that was repeated. Counting from the valence-band top, the first cell alone gave (+3/+2) at 1.27 eV; (+2/+1) at 2.16 eV; (+1/0) at 3.00 eV; (0/−1) at 3.61 eV; (−1/−2) at 4.49 eV; (−2/−3) at 5.22 eV. A still larger cell might move (+3/+2) and (+2/+1) by up to as much again, either way.", "At a charge of −1, with two unpaired electrons and 85% of the atoms' spin on one Ru, it has 3 O at 1.95 to 2.00 Å and 1 F at 2.12 Å, where Y had 4 O at 2.26 Å and 4 F at 2.43 Å (of which 1 O is now 3.28 Å away and 3 F are now 3.24 to 3.35 Å away), and lies 1.0 Å off the site. At a charge of −2, with one unpaired electron and 86% of the atoms' spin on one Ru, it has 3 O at 2.03 to 2.06 Å and 1 F at 2.15 Å, where Y had 4 O at 2.26 Å and 4 F at 2.43 Å (of which 1 O is now 3.38 Å away and 3 F are now 3.32 to 3.43 Å away), and lies 1.1 Å off the site. At a charge of 0, with three unpaired electrons and 83% of the atoms' spin on one Ru, it has 3 O at 1.90 to 1.94 Å and 1 F at 2.07 Å, where Y had 4 O at 2.26 Å and 4 F at 2.43 Å (of which 1 O is now 3.11 Å away and 3 F are now 3.08 to 3.22 Å away), and lies 0.9 Å off the site. At a charge of +1, it has 4 O at 1.90 to 2.05 Å and 1 F at 2.32 Å, where Y had 4 O at 2.26 Å and 4 F at 2.43 Å (of which 3 F are now 2.86 Å away).", "At a charge of −1 the defect can capture a hole from the valence-band top, which frees 3.60 eV. Of that relaxation, 0.46 eV is the correction for the cell's size, mostly for the ions' polarisation beyond it. The motion and its forces are only those within the cell. By the forces that set off that motion, the phonons' mean energy is 59 meV, and so the Huang–Rhys factor is 18. That makes the band 0.59 eV wide at half its height in the cold, and 0.66 eV at 300 K. The two states' parabolas cross 1.5 eV up, which is the classical barrier to capture without light. Any error in HSE06's gap passes into these energies. Stiff modes rule the phonons' mean energy, so the Huang–Rhys factor is a lower bound. This isn't the light of a transition within Ru's own d or f shells, which wasn't calculated. The hole is taken from its band's edge, though by this method it first traps itself in this crystal, by 0.97 eV, which would lower the zero-phonon line by as much. In our tests of an earlier version of this method in GaN, emission peaks were 0.15 to 0.9 eV too low, or 4 to 26% of its gap.", "Where Ru has a partly filled d or f shell, its levels are less sure, since r²SCAN misplaces such a shell.", "F₂ and O₂ are taken as no richer than at 1000 K and 1 bar, and all else is at 0 K. With the Fermi level less than 1.13 eV above the valence-band top, or less than 1.26 eV below the conduction-band bottom, its energy is below zero, so it would form until it had pushed the Fermi level back.", "Its structure at a charge of +3 and +2 isn't described here, and may differ by bonds that are broken or made. HSE06 often makes so wide a gap too narrow, by a few tenths of an eV or, in the widest, by over 2 eV, so levels may lie further from one edge or both than is given, and one just inside the true gap may be missed. The edges' error also passes into the formation energies of charged states, and of those with a shallow or localised carrier.", "The chemical potentials rest on energies at 0 K in r²SCAN, by our DFT code, of the elements, the host and any competing phases, each relaxed within its symmetry and searched for lower magnetic states in small cells. Those phases were picked from lists of known and predicted crystals by earlier calculations and learned potentials' estimates, so one may have been missed. Unmeasured cells that seem to be only the host with a little of the guest weren't counted.", "The potentials depend on a compound of which our lists have no measured structure. If it isn't really so stable, the defect would usually cost less."], "on HSE06": ["Our DFT code then relaxed the perfect cell and eight of the defect's structures in HSE06, on the same lattice. The perfect cell's atoms moved by up to 0.01 Å, which gained 0.02 eV, and the defect's structures were given the same moves beforehand. The valence-band top and the gap of 6.64 eV are HSE06's by our DFT code for the crystal's own cell, whose atoms were relaxed likewise, but on a k-mesh and with its symmetry kept. That hardly changed the gap.", "At each structure's end our DFT code searched for a lower electronic state, with the net spin free. The atoms were held in that search, so it can miss a state that is lower only once they have moved. For the states that count it found none more than 0.03 eV lower.", "With r²SCAN, VASP also relaxed the states that are stable or nearly so in a larger supercell, of 132 atoms whose images lie 12.8 Å apart, and corrected them likewise. That changed their energies by +0.33 eV at +3, +0.20 eV at +2, +0.06 eV at +1, +0.02 eV at 0, +0.01 eV at −1, +0.04 eV at −2 and +0.12 eV at −3. HSE06 wasn't run in that cell, and its energies at those charges are given the same changes. A still larger cell might move a level by up to as much again, either way. Any other charge takes the change of the nearest one that was repeated.", "As the Fermi level rises through the gap, the defect's charge goes from +3 to +2, then +1, then 0, then −1, then −2, then −3. (+3/+2) lies 0.99 eV above the valence-band top and 5.65 eV below the conduction-band bottom. (+2/+1) lies 1.94 eV above the valence-band top and 4.70 eV below the conduction-band bottom. (+1/0) lies 2.91 eV above the valence-band top and 3.73 eV below the conduction-band bottom. (0/−1) lies 3.48 eV above the valence-band top and 3.15 eV below the conduction-band bottom. (−1/−2) lies 4.52 eV above the valence-band top and 2.12 eV below the conduction-band bottom. (−2/−3) lies 5.44 eV above the valence-band top and 1.20 eV below the conduction-band bottom.", "Counting from the valence-band top, the study from r²SCAN's energies, in the same gap, has (+3/+2) at 1.14 eV; (+2/+1) at 2.03 eV; (+1/0) at 2.95 eV; (0/−1) at 3.60 eV; (−1/−2) at 4.51 eV; (−2/−3) at 5.31 eV.", "At a charge of −1, with two unpaired electrons and 81% of the atoms' spin on one Ru, it has 3 O at 1.95 to 1.99 Å and 1 F at 2.11 Å, where Y had 4 O at 2.26 Å and 4 F at 2.43 Å (of which 1 O is now 3.31 Å away and 3 F are now 3.27 to 3.37 Å away), and lies 1.0 Å off the site. At a charge of 0, with three unpaired electrons and 79% of the atoms' spin on one Ru, it has 3 O at 1.89 to 1.93 Å and 1 F at 2.07 Å, where Y had 4 O at 2.26 Å and 4 F at 2.43 Å (of which 1 O is now 3.11 Å away and 3 F are now 3.08 to 3.21 Å away), and lies 0.8 Å off the site. At a charge of −2, with one unpaired electron and 85% of the atoms' spin on one Ru, it has 3 O at 2.03 to 2.06 Å and 1 F at 2.15 Å, where Y had 4 O at 2.26 Å and 4 F at 2.43 Å (of which 1 O is now 3.40 Å away and 3 F are now 3.35 to 3.44 Å away), and lies 1.1 Å off the site. At a charge of +1, it has 4 O at 1.88 to 2.02 Å and 1 F at 2.35 Å, where Y had 4 O at 2.26 Å and 4 F at 2.43 Å (of which 3 F are now 2.88 Å away), and lies 0.3 Å off the site.", "The defect's own relaxation in HSE06 gained 0.06 eV at +3, 0.04 eV at +2, 0.03 eV at +1, 0.01 eV at 0, 0.01 eV at −1, 0.01 eV at −2 and 0.01 eV at −3.", "At a charge of −1 the defect can capture a hole from the valence-band top, which frees 3.48 eV. The atoms then move, by 2.4 amu^½ Å in mass-weighted distance, and give 1.24 eV to phonons, so the emission peaks at 2.25 eV. Of that relaxation, 0.47 eV is the correction for the cell's size, mostly for the ions' polarisation beyond it. The motion and its forces are only those within the cell. By the forces that set off that motion, the phonons' mean energy is 61 meV, and so the Huang–Rhys factor is 20. That makes the band 0.65 eV wide at half its height in the cold, and 0.71 eV at 300 K. The two states' parabolas cross 1.0 eV up, which is the classical barrier to capture without light. Any error in HSE06's gap passes into these energies. Stiff modes rule the phonons' mean energy, so the Huang–Rhys factor is a lower bound. This isn't the light of a transition within Ru's own d or f shells, which wasn't calculated. This hybrid's light, as it's calculated here, wasn't checked against measurement.", "Where Ru has a partly filled d or f shell, its levels are less sure, since its starting structures and spins come from semilocal functionals, and a hybrid too can misplace such a shell.", "HSE06 often makes so wide a gap too narrow, by a few tenths of an eV or, in the widest, by over 2 eV, so levels may lie further from one edge or both than is given, and one just inside the true gap may be missed."], "on DD-RSH-CAM": ["Our DFT code then relaxed the perfect cell and eight of the defect's structures in DD-RSH-CAM, on the same lattice. The perfect cell's atoms moved by up to 0.01 Å, which gained 0.02 eV, and the defect's structures were given the same moves beforehand. The valence-band top and the gap of 8.52 eV are DD-RSH-CAM's by our DFT code for the crystal's own cell, whose atoms were relaxed likewise, but on a k-mesh and with its symmetry kept. That hardly changed the gap. DD-RSH-CAM's share of exact exchange falls from 100% at short range to 31% at long range, which is the inverse of the crystal's electronic permittivity, and is half way between at 0.3 Å.", "At each structure's end our DFT code searched for a lower electronic state, with the net spin free. The atoms were held in that search, so it can miss a state that is lower only once they have moved. For the states that count it found none more than 0.03 eV lower.", "With r²SCAN, VASP also relaxed the states that are stable or nearly so in a larger supercell, of 132 atoms whose images lie 12.8 Å apart, and corrected them likewise. That changed their energies by +0.33 eV at +3, +0.20 eV at +2, +0.06 eV at +1, +0.02 eV at 0, +0.01 eV at −1, +0.04 eV at −2 and +0.12 eV at −3. DD-RSH-CAM wasn't run in that cell, and its energies at those charges are given the same changes. A still larger cell might move a level by up to as much again, either way. Any other charge takes the change of the nearest one that was repeated.", "As the Fermi level rises through the gap, the defect's charge goes from +3 to +2, then +1, then 0, then −1, then −2, then −3. (+3/+2) lies 1.97 eV above the valence-band top and 6.56 eV below the conduction-band bottom. (+2/+1) lies 2.95 eV above the valence-band top and 5.58 eV below the conduction-band bottom. (+1/0) lies 3.57 eV above the valence-band top and 4.96 eV below the conduction-band bottom. (0/−1) lies 4.73 eV above the valence-band top and 3.79 eV below the conduction-band bottom. (−1/−2) lies 5.92 eV above the valence-band top and 2.60 eV below the conduction-band bottom. (−2/−3) lies 6.88 eV above the valence-band top and 1.64 eV below the conduction-band bottom.", "Counting from the valence-band top, the study from r²SCAN's energies, in HSE06's gap of 6.6 eV, has (+3/+2) at 1.14 eV; (+2/+1) at 2.03 eV; (+1/0) at 2.95 eV; (0/−1) at 3.60 eV; (−1/−2) at 4.51 eV; (−2/−3) at 5.31 eV. That puts (+3/+2) 5.50 eV, (+2/+1) 4.61 eV, (+1/0) 3.69 eV, (0/−1) 3.04 eV, (−1/−2) 2.13 eV and (−2/−3) 1.33 eV below HSE06's conduction-band bottom.", "At a charge of 0, with three unpaired electrons and 82% of the atoms' spin on one Ru, it has 3 O at 1.88 to 1.92 Å and 1 F at 2.05 Å, where Y had 4 O at 2.26 Å and 4 F at 2.43 Å (of which 1 O is now 3.15 Å away and 3 F are now 3.11 to 3.24 Å away), and lies 0.9 Å off the site. At a charge of +1, it has 4 O at 1.87 to 2.00 Å and 1 F at 2.36 Å, where Y had 4 O at 2.26 Å and 4 F at 2.43 Å (of which 3 F are now 2.92 Å away), and lies 0.3 Å off the site. At a charge of −3, it has 3 O at 2.10 Å and 1 F at 2.15 Å, where Y had 4 O at 2.26 Å and 4 F at 2.43 Å (of which 1 O is now 3.60 Å away and 3 F are now 3.44 to 3.58 Å away), and lies 1.2 Å off the site.", "The defect's own relaxation in DD-RSH-CAM gained 0.22 eV at +3, 0.14 eV at +2, 0.09 eV at +1, 0.03 eV at 0, 0.06 eV at −1, 0.05 eV at −2 and 0.06 eV at −3.", "At a charge of −1 the defect can capture a hole from the valence-band top, which frees 4.73 eV. The atoms then move, by 2.2 amu^½ Å in mass-weighted distance, and give 1.31 eV to phonons, so the emission peaks at 3.42 eV. Of that relaxation, 0.48 eV is the correction for the cell's size, mostly for the ions' polarisation beyond it. The motion and its forces are only those within the cell. By the forces that set off that motion, the phonons' mean energy is 66 meV, and so the Huang–Rhys factor is 20. That makes the band 0.69 eV wide at half its height in the cold, and 0.75 eV at 300 K. The two states' parabolas cross 2.2 eV up, which is the classical barrier to capture without light. Any error in DD-RSH-CAM's gap passes into these energies. Stiff modes rule the phonons' mean energy, so the Huang–Rhys factor is a lower bound. This isn't the light of a transition within Ru's own d or f shells, which wasn't calculated. This hybrid's light, as it's calculated here, wasn't checked against measurement.", "Where Ru has a partly filled d or f shell, its levels are less sure, since its starting structures and spins come from semilocal functionals, and a hybrid too can misplace such a shell.", "In our tests on oxides of Zn, Cd or main-group metals, DD-RSH-CAM's gap was usually wider than the measured one, in nine of them by 0.7 eV on average. So this gap may be too wide, and levels may lie nearer one edge or both than is given."]}, "run_times": ["HSE06 single point, with a search for lower states, in our DFT code, 2 runs (66 atoms): 251 to 597 s each on 8 vCPUs (AMD EPYC).", "HSE06 relaxation, with a search for lower states, in our DFT code, 9 runs (66 atoms): 174 to 3,440 s each on 8 vCPUs (AMD EPYC, Intel Xeon).", "HSE06 band edges of the host in our DFT code (6 atoms): 12 s on 16 vCPUs (AMD EPYC).", "HSE06 relaxation of the host's own cell in our DFT code (6 atoms): 43 s on 8 vCPUs (AMD EPYC).", "HSE06 band edges of the host in our DFT code (6 atoms): 22 s on 8 vCPUs (AMD EPYC).", "DD-RSH-CAM single point, with a search for lower states, in our DFT code, 2 runs (66 atoms): 415 to 1,102 s each on 8 vCPUs (AMD EPYC).", "DD-RSH-CAM relaxation, with a search for lower states, in our DFT code, 9 runs (66 atoms): 368 to 4,195 s each on 8 vCPUs (AMD EPYC, Intel Xeon).", "DD-RSH-CAM band edges of the host in our DFT code (6 atoms): 27 s on 16 vCPUs (AMD EPYC).", "DD-RSH-CAM relaxation of the host's own cell in our DFT code (6 atoms): 59 s on 8 vCPUs (AMD EPYC).", "DD-RSH-CAM band edges of the host in our DFT code (6 atoms): 104 s on 8 vCPUs (Intel Xeon).", "HSE06 single point of a reference in our DFT code, 2 runs (2 atoms): 32 to 45 s each on 8 vCPUs (AMD EPYC).", "r²SCAN single point, with a search for lower states, in our DFT code, 8 runs (66 atoms): 31 to 206 s each on 8 vCPUs (AMD EPYC, Intel Xeon).", "r²SCAN single point of a reference in our DFT code, 2 runs (2 atoms): 7 to 9 s each on 8 vCPUs (AMD EPYC, Intel Xeon).", "G₀W₀ of the host in our DFT code (6 atoms): 42 s on 16 vCPUs (AMD EPYC).", "G₀W₀ of a doped supercell in our DFT code, 2 runs (66 atoms): 63 to 69 s each on 16 vCPUs (AMD EPYC)."]}